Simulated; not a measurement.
{"formula": "Ni2AlO4", "space_group": "Imma", "property": "band gap", "method": {"name": "HSE06, without phonons or spin–orbit coupling", "program": "dft", "known_error": "In our tests on 44 magnetic insulators of 3d metals, HSE06 missed the measured gap, mostly an edge of absorption, by 0.7 eV on average, and was usually too wide."}, "notes": ["Those differ slightly, which adds to the error of any difference between the runs, and can by itself fail a check.", "The least direct gap is taken within one spin.", "HSE06's band edges were sought on its k-mesh, at points where the ground state's bands lie at or near their edges, and where its own levels pointed to a narrower gap. So a place that symmetry doesn't fix is usually taken from those bands, and is only rough.", "HSE06 can hold up moments and open a false gap in a compound that is really a metal, as many with one d electron or a mixed valence are.", "Coordinates of k are in the reciprocal axes of the conventional cell.", "The remaining notes are on the crystal's structure and ground state.", "r²SCAN+U can choose the wrong magnetic order, or give one to a crystal that really has none."], "caution": "The crystal's structure or ground state is in some doubt; see the notes after the results.", "values": {"band_gap_eV": 0.44, "gap_type": "indirect", "valence_top_at": "near k = (0, 0.6, 0.2)", "conduction_bottom_at": "zone-boundary point k = (0, 0, 1)", "least_direct_gap_eV": 0.48, "least_direct_gap_at": "zone-boundary point k = (0, 0, 1)", "sizes_of_the_largest_moments_within_atomic_spheres_μB": {"Ni": 1.66}}, "structure": {"cell": {"a": 6.086, "b": 5.737, "c": 7.641}, "sites": [["Ni", "4c", 0.25, 0.25, 0.25], ["Ni", "4e", 0, 0.25, 0.6018], ["Al", "4a", 0, 0, 0], ["O", "8h", 0, 0.022, 0.247], ["O", "8i", 0.2059, 0.25, 0.002]], "relaxed_in": "r²SCAN+U (U = 2.4 eV on Ni)", "starting_structure": "a calculated one from the Materials Project"}, "ground_state": {"method": "r²SCAN+U", "program": "dft", "energy_above_hull_meV_per_atom": 55, "band_gap_eV": 0.0, "magnetic_order": "ferrimagnetic"}, "notes_on_the_results": {"notes": ["Both edges belong to the minority spin.", "The remaining notes are on the crystal's structure and ground state.", "The crystal comes out as a metal with its U, which suits insulators: a U favours moments, and an order of charges or orbitals that would open a gap can be missed."]}, "run_times": {"this_property": ["HSE06 single point with band energies, 2 runs (14 atoms, 5×5×5 k-mesh, spin-polarised): 68 s (bands at 9 k-points) and 71 s (bands at 4 k-points) on 16 vCPUs (AMD EPYC).", "PBEsol+U single point, 2 runs (14 atoms, 3×3×3 k-mesh, spin-polarised): 7 to 8 s each on 4 vCPUs (AMD EPYC).", "PBEsol+U search for the lowest filling of the orbitals (14 atoms, 3×3×3 k-mesh, spin-polarised, light settings): 27 s on 4 vCPUs (AMD EPYC).", "HSE06 single point with band energies (14 atoms, 5×5×5 k-mesh, bands at 9 k-points, spin-polarised): 8.6 min on 16 vCPUs (AMD EPYC).", "Together these used 3.0 vCPU-hours."]}}